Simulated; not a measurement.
{"formula": "W2TeSe3", "space_group": "Pm", "property": "optical response and colour of a metal", "method": {"name": "r²SCAN+rVV10", "program": "dft", "known_error": "In our tests on 21 metals, its reflectance near 633 nm missed the measured one by 4 percentage points in the median, but by 19 to 28 in copper, TiN and AuAl₂, and in an earlier test by 38 in VN."}, "notes": ["The spectrum is that of independent particles, without local fields or spin–orbit coupling. The free electrons' damping isn't calculated, but taken as 0.1 eV. The transitions between bands are smeared by 0.1 eV, and their lifetimes, which would smooth peaks and dips, are left out.", "A reflectance is a flat surface's at normal incidence, and the colour is that of its mirror reflection in daylight. They and ε are means over polarisations. The film is free-standing and has that mean ε, and the sunlight is AM1.5G. The sphere is far smaller than the wavelength, and a value for a range is a mean over photon energy. The dip is the lowest clear local minimum from 390 to 750 nm, and its place is only rough.", "Local fields would change ε most for light polarised perpendicular to its layers."], "caution": "Some of these results are doubtful; see the notes after them.", "structure": {"cell": {"a": 6.071, "b": 3.33, "c": 6.783, "beta": 89.83}, "sites": [["W", "1a", 0, 0, 0], ["W", "1b", 0.3658, 0.5, 0.0262], ["Te", "1a", 0.6142, 0, 0.773], ["Se", "1a", 0.269, 0, 0.288], ["Se", "1b", 0.1018, 0.5, 0.7392], ["Se", "1b", 0.7603, 0.5, 0.2063]], "relaxed_in": "r²SCAN+rVV10", "starting_structure": "a calculated one from the Open Quantum Materials Database"}, "values": {"unscreened_plasma_energy_of_free_electrons_eV": null, "polarisation_of_plasmon_and_onset": "none, as they are those of the mean ε", "lowest_plasmon_eV": null, "interband_onset_eV": null, "reflectance_percent": {"450 nm": 37, "550 nm": 32, "633 nm": 34, "650 nm": 35}, "permittivity_at_633_nm": {"ε1": 8.3, "ε2": 6.9}, "dip_in_reflectance": {"wavelength_nm": 570, "reflectance_percent": 32}, "interband_ε2": {"0.5 eV": 12, "0.75 eV": 13, "1 eV": 14, "1.25 eV": 11, "1.5 eV": 8.7, "2 eV": 6.6, "3 eV": 9.4, "5 eV": 11}, "colour_CIELAB": {"L*": 64, "a*": 3, "b*": -5, "C*": 6}, "sunlight_absorbed_by_an_opaque_piece_percent": 63, "daylight_through_a_10_nm_film_percent": 51, "width_of_hyperbolic_range_eV": 0.0, "absorption_of_a_small_sphere_in_water_um2_per_um3": {"400 to 700 nm": 7.1, "700 to 1350 nm": 3.6}, "mean_interband_ε2_from_800_to_2500_nm": 12}, "ground_state": {"method": "r²SCAN+rVV10", "program": "dft", "energy_above_hull_meV_per_atom": 61, "magnetic_order": "none"}, "notes_on_the_results": {"notes": ["In this method it is a semimetal, whose few free carriers depend on how the Fermi level is smeared. Their plasma energy comes out about 0.5 eV (0.6 along a, 0.6 along b and 0.3 along c), which is too rough to count as a value, and the plasmon gets none either.", "Up to 8 eV, the mean ε₂ of the transitions between bands has a local peak of 15 at 4.0 eV. It is already over 1 at 0.3 eV, the lowest energy that is looked at, so no onset is given.", "At 633 nm, by axis, ε is 3.1 + 11i along b, 9.5 + 2.2i nearly perpendicular to the ab plane and 12 + 7.6i at 7° from a. Depending on the polarisation, the reflectance runs from 27 to 39%, a contrast of 12 points.", "Between 0.5 and 5 eV, a small sphere of it in water absorbs with its most prominent peak at 2.03 eV, where its cross-section for each volume is 7.4 μm² per μm³ and ε is 3.6 + 9.8i for the polarisation that absorbs most. By 5 eV that cross-section has risen further, to 35. The sphere's plasmon needs ε₁ near −3.5 and a small ε₂.", "From 4.91 eV to 7.05 eV, ε₁ is negative for one polarisation and positive for another. But to count as hyperbolic it has to be larger in size than ε₂ in both, and no such range is 0.05 eV wide. Within that stretch it comes nearest at 6.07 eV, where ε is −2.9 + 8.4i along b and 4.7 + 13i nearly perpendicular to the ab plane.", "The remaining notes are on the crystal's structure and ground state.", "Another structure of this formula, one from the Materials Project in space group P3m1, lies 29 meV per atom below the crystal.", "The ground state's bands, in r²SCAN+rVV10, touch or overlap only slightly, and that functional can close a real gap."]}, "run_times": {"this_property": ["r²SCAN+rVV10 single point with independent-particle optics (6 atoms, 450 k-points, 225-point k-mesh for the optics, 95 bands, k·p interpolation between the k-points): 79 s on 4 vCPUs (Intel Xeon)."]}}